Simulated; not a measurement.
{"formula": "Cr2Ni5Ru", "space_group": "Immm", "property": "magnetic ground state among collinear orders", "method": {"name": "r²SCAN", "program": "dft", "known_error": "On metals of V to Ni other than oxides and halides in our tests, it told rightly whether a magnet has a net moment or is an antiferromagnet in 82 of 96, made strong magnets' net moments 14% too large on average, and gave moments to 13 of 22 that have no magnetic order. Its competing phases and elements may have used any of our builds. Put on one zero, their energies agreed within 0.13 meV per atom in nine of ten, but about one magnetic run in fifty ended in another state."}, "notes": ["The moments are spins alone, and a site's is that within a sphere whose radius is about 0.4 of its atom's shortest bond.", "A label such as Cr1 counts that element's sites, in the structure's order.", "Moments that are too large can reverse the polarisation's sign, as they do in iron.", "r²SCAN puts the magnetic metals Cr, Fe and Co too low in energy beside many of their compounds, so one that has been made can seem unstable, most of all where that element is among its competing phases.", "In our tests r²SCAN made most magnetic metals' net moments too large, a few by over half. A weak moment can be several times too large, and even a large one may not be real."], "caution": "Some of these results are doubtful; see the notes after them.", "values": {"magnetic_order": "ferrimagnetic", "kind_of_order_is_decided_in_this_method": true, "net_moment_μB_per_formula_unit": 4.86, "magnetisation_T": 0.61, "site_moments_μB": {"Cr1": 2.82, "Cr2": -2.53, "Ni1": 0.84, "Ni2": 0.67, "Ru": 1.27}, "spin_polarisation_at_fermi_level_percent": -14, "list_of_orders": [{"order": "the ground state's order (spins opposed in all of the Cr2–Ru pairs at 2.52 Å, all of the Cr1–Cr2 pairs at 2.53 Å and none of the Cr1–Ru pairs at 3.66 Å)", "energy_meV_per_magnetic_atom": -85}, {"order": "spins opposed in all of the Cr2–Ru pairs at 2.52 Å, all of the Cr1–Cr2 pairs at 2.53 Å and all of the Cr1–Ru pairs at 3.66 Å (0.5 μB on Ru)", "energy_meV_per_magnetic_atom": -13.7}, {"order": "parallel spins (1.6 to 2.6 μB on Cr and 0.6 μB on Ru)", "energy_meV_per_magnetic_atom": 0}]}, "structure": {"cell": {"a": 5.033, "b": 5.05, "c": 7.32}, "sites": [["Cr", "2a", 0, 0, 0], ["Cr", "2d", 0.5, 0, 0.5], ["Ni", "2b", 0, 0.5, 0.5], ["Ni", "8k", 0.25, 0.25, 0.25], ["Ru", "2c", 0.5, 0.5, 0]], "relaxed_in": "r²SCAN", "starting_structure": "a calculated one from the Alexandria database"}, "ground_state": {"method": "r²SCAN", "program": "dft", "energy_above_hull_meV_per_atom": 52}, "notes_on_the_results": {"notes": ["By their coarse meshes of k-points, the list's energies can be several meV off.", "The polarisation is averaged over about 0.1 eV, and is negative since it favours the minority spin.", "Spins are opposed in all of the Cr2–Ru pairs at 2.52 Å and in none of the Ni2–Ni2 pairs at 2.52 Å.", "This is the lowest state found from 23 collinear starts. The list's distances and energies, per Cr or Ni or Ru atom, are from rougher runs with fewer k-points, on one structure close to the final one. With the two compared states relaxed and with the full k-points, this state lies 78 meV per Cr or Ni or Ru atom below parallel spins. The list leaves out further states, from +40 up.", "The ground state leaves out spin–orbit coupling, which is strong on Ru, and can change or remove the moments, and with them the order and any gap."]}}